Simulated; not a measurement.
{"formula": "FrPbBi", "space_group": "Imm2", "property": "orbital make-up of the electronic states", "method": {"name": "r²SCAN+rVV10, with Löwdin's projections of the states", "program": "our DFT code", "known_error": "In our tests on 61 crystals, our DFT code and VASP agreed within 0.05 eV on a centre and 1 point on a share nine times in ten, but another choice of orbitals often changes a share by 10 to 60% of itself, and typically moves a centre by 0.1 eV, or by 0.3 for an early metal's d and 0.7 for a metal's p."}, "notes": ["Our DFT code projects the states on free atoms' orbitals, made orthogonal by Löwdin's method, and our own script averages over energy, so counts and shares are approximate.", "A shell's centre is the mean energy of the middle 80% of its filled states, over all its element's atoms, and its marks are the means around their 10% and 90% points. Its count includes its share of the bonds, so a formally empty shell has one too.", "Energies are from the valence-band top, and states are counted down to −17 eV. A shell may have gaps between its marks, so its centre is a mean and needn't be a level. Weight in a distant band can pull a mark far out, and the centre too.", "The shares of the highest filled and the lowest empty state are means over any states that are degenerate with them. Those within 0.3 eV can differ, since a flatter band nearby can outweigh that state.", "The rest of the states lies in shells that aren't named, such as most elements' outer s, or in no orbital, as between the atoms. Most metals' empty p shells aren't projected on, so their neighbours' counts and shares take in part of that weight.", "These states are calculated without spin–orbit coupling, which would split Bi 6p and Pb 6p, and could mix or swap the make-up of the band edges.", "The remaining notes are on the crystal's structure and ground state.", "Nearly all the compounds of Fr from which the hull is built are copies of like elements' compounds, so a missing competing phase is likelier than usual.", "The ground state's two gaps alone don't show whether spin–orbit coupling has inverted the bands.", "Without spin–orbit coupling, the gap in r²SCAN+rVV10 of a compound of Pb, Bi or Po can be far wider than the real one, as it is in PbTe and Bi₂Te₃."], "values": {"filled_shells": {"Pb 6s": {"electrons_per_atom": 1.8, "centre_eV": -7.77, "lower_mark_eV": -10.0, "upper_mark_eV": -4.4}, "Pb 6p": {"electrons_per_atom": 2.5, "centre_eV": -1.59, "lower_mark_eV": null, "upper_mark_eV": -0.4}, "Bi 6s": {"electrons_per_atom": 1.8, "centre_eV": -10.37, "lower_mark_eV": -12.0, "upper_mark_eV": -7.2}, "Bi 6p": {"electrons_per_atom": 3.4, "centre_eV": -1.78, "lower_mark_eV": -5.4, "upper_mark_eV": -0.8}}, "shares_within_0.3_eV_of_the_valence_band_top_percent": {"Pb 6p": 83, "Bi 6p": 6, "Pb 6s": 4, "the rest": 7}, "shares_within_0.3_eV_of_the_conduction_band_bottom_percent": {"Bi 6p": 75, "Pb 6p": 10, "Bi 6s": 5, "Pb 6s": 1, "the rest": 10}, "shares_of_the_highest_filled_state_percent": {"Pb 6p": 86, "Pb 6s": 4, "Bi 6p": 2, "the rest": 7}, "shares_of_the_lowest_empty_state_percent": {"Bi 6p": 78, "Pb 6p": 6, "Bi 6s": 5, "Pb 6s": 1, "the rest": 10}}, "structure": {"cell": {"a": 7.042, "b": 7.299, "c": 10.156}, "sites": [["Fr", "2a", 0, 0, 0], ["Fr", "2b", 0, 0.5, 0.2528], ["Pb", "4d", 0, 0.2143, 0.6051], ["Bi", "4c", 0.216, 0, 0.3874]], "relaxed_in": "r²SCAN+rVV10", "starting_structure": "a guess, made by putting other elements into another crystal's structure, with its cell estimated from like compounds, by learned potentials and a fit to DFT's volumes"}, "ground_state": {"method": "r²SCAN+rVV10", "program": "our DFT code", "energy_above_hull_meV_per_atom": 0, "magnetic_order": "none"}, "notes_on_the_results": {"notes": ["Part of Pb 6p lies far down, among the s bands, which pull its lower mark down to −7.1 eV, so that isn't given as a value."]}, "run_times": {"this_property": ["Our DFT code, r²SCAN+rVV10 single point with density of states (6 atoms, 6×6×6 k-mesh, 11×11×11 k-mesh for the density of states): 99 s on 16 vCPUs (Intel Xeon)."]}}